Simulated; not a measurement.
{"formula": "Rb3Cd2Br7", "space_group": "I4/mmm", "property": "refractive index and optical absorption", "method": {"name": "r²SCAN+rVV10 by independent particles, moved to HSE06's gap, without excitons, local fields, phonons or spin–orbit coupling", "program": "dft", "known_error": "In our tests on 54 crystals with direct gaps over 1.2 eV, it missed the refractive index measured below the gap by 3% on average, while Abbe numbers were about a quarter too high, and absorption near the edge was often only half the measured."}, "notes": ["The onsets share the error of HSE06's gap. In our tests on 31 oxides and halides of Zn, Cd, Ga, In, Ge, Sn or Sb, HSE06's gap was nearly always narrower than the measured one, by 0.55 eV on average.", "The remaining notes are on the crystal's structure and ground state.", "The gap of a halide in r²SCAN+rVV10 is typically 25 to 35% too narrow, by our tests."], "caution": "Some of these results are doubtful; see the notes after them.", "values": {"refractive_index_at_long_wavelengths": 1.82, "electronic_permittivity": 3.3, "refractive_index_at_589_nm": 1.87, "birefringence_at_long_wavelengths": 0.004, "birefringence_at_589_nm": 0.004, "abbe_number": 19, "onset_of_direct_absorption_at_1_per_μm_eV": 3.22, "onset_above_band_gap_eV": 0.47, "onset_of_direct_absorption_at_10_per_μm_eV": 4.99, "direct_absorption_at_589_nm_per_μm": 0, "efficiency_of_an_ideal_solar_cell_0.5_μm_thick_by_direct_absorption_percent": 2.2}, "structure": {"cell": {"a": 5.462, "c": 27.522}, "sites": [["Rb", "2a", 0, 0, 0], ["Rb", "4e", 0, 0, 0.1783], ["Cd", "4e", 0, 0, 0.3985], ["Br", "2b", 0, 0, 0.5], ["Br", "4e", 0, 0, 0.3009], ["Br", "8g", 0, 0.5, 0.0947]], "relaxed_in": "r²SCAN+rVV10", "starting_structure": "a calculated one from the Alexandria database"}, "ground_state": {"method": "r²SCAN+rVV10", "program": "dft", "energy_above_hull_meV_per_atom": 33, "magnetic_order": "none"}, "notes_on_the_results": {"notes": ["Every transition is moved up by 0.59 eV, which makes the least direct gap 3.20 eV, as in HSE06. The band gap in HSE06 is 2.75 eV, and without phonons nothing is absorbed between the two.", "The transition across r²SCAN+rVV10's least direct gap, at Γ, is allowed: its Kane energy 2|p|²/m is 1.96 eV, as a mean over polarisations (2.9 across c and 0.00 along c). That is summed over the 2 transitions within about 0.03 eV of the lowest. Another strong transition lies only 0.11 eV higher, and isn't counted.", "Some polarisation reaches 1 per μm at 3.21 eV, and at 3.31 eV all of them do, a spread of 0.10 eV. By axis, it is first reached at 3.21 eV across c and 3.31 eV along c.", "Up to 10 eV, the mean ε₂, smoothed by 0.1 eV, has peaks of 0.68 at 3.8 eV, 3.4 at 7.1 eV, 4.0 at 8.2 eV and 4.2 at 9.3 eV.", "Sunlight (AM1.5G) offers 3.5 mA/cm² above the band gap of 2.75 eV, of which a film 500 nm thick on a mirror, with no reflection at its front, absorbs 1.0 by direct transitions. With only the radiative loss of a perfect absorber with that gap, a film's efficiency would be 2.2%. With so indirect a gap a real film also absorbs with a phonon's help, as silicon does, and could be far more efficient.", "Spin–orbit coupling, which is left out, narrows the least direct gap by 0.18 eV, and may move the onsets by as much."]}, "run_times": {"this_property": ["HSE06 single point with band energies (12 atoms, 25 k-points, bands at 6 k-points): 20 s on 16 vCPUs (AMD EPYC).", "r²SCAN+rVV10 single point with independent-particle optics (12 atoms, 49 k-points, 129 bands, k·p interpolation between the k-points): 48 s on 4 vCPUs (AMD EPYC).", "r²SCAN+rVV10 single point with independent-particle optics (12 atoms, 49 k-points, 1 k-point for the optics, 29 empty bands): 22 s on 4 vCPUs (AMD EPYC).", "Together these used 10 vCPU-minutes."]}}